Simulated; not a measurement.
{"molecule": "CoF(CO)3", "what": "The cross section and rate for the ionisation of tricarbonylfluorocobalt by electrons, with its polarisability, in the gas", "formula": "C3CoFO3", "ligands": {"CO": "carbonyl"}, "about": "Each species is calculated as one molecule in vacuum, in its lowest form found. Molecules are chosen to fill series, and some have never been made.", "series": ["The ions of MF(CO)3, in the gas", "The ions of Co(CO)3X, in the gas", "The ions of CoF(CO)ₙ, in the gas"], "method": {"structure": "The lowest form found of the neutral, a triplet, from starts that the learned potential OrbMol-v2 proposed. It was relaxed in ωB97X-D3(BJ), in PySCF.", "cross_section": "The binary-encounter-Bethe (BEB) model of Kim and Rudd (Phys. Rev. A 50, 3954), a formula with no fitted constant, on the binding and kinetic energies of Hartree–Fock orbitals from PySCF 2.15.1. Those are in def2-TZVP. The level with the largest share (69%) of the orbital that ωB97X-D3(BJ)'s ion lacks is moved to ωB97M-V's vertical ionisation energy, as is any that lies above that, and the others keep Hartree–Fock's energies, which are often too deep. The rates depend strongly on those levels, so they're rougher than the peak. It's the total over all the ions that a collision gives, but leaves out excitation followed by autoionisation. Orbitals of like energies are listed together. Atoms beyond Ne have that basis uncontracted, and SBKJC core potentials, after Huo and Kim (Chem. Phys. Lett. 319, 576). Ionisation from those cores is left out.", "on_G₀W₀'s_levels": "The same sum, on ωB97X-D3(BJ)'s orbitals in that basis, with their binding energies from PySCF's G₀W₀ (density-fitted, by analytic continuation), and with no level moved. Each estimates a band of the photoelectron spectrum, without spin–orbit coupling, though beyond about 20 eV a real band often breaks up into satellites. Levels that DFT puts deeper than 40 eV only keep DFT's energies, and are marked so. A level's make-up is Löwdin's, in the free atoms' orbitals. Each spin has levels of its own, which only roughly stand for the ion's multiplets.", "dipole_and_polarisability": "ωB97M-V without its VV10 term, in PySCF, with all electrons in x2c-TZVPPall and diffuse functions. The polarisability is the electronic part alone, from the dipole in small static fields."}, "checks_against_measurements": ["On 1 measured peak cross section of a transition metal's compound, BEB on Hartree–Fock's levels is off by 0.30 Å² (2.0%), but that is too few to judge. BEB on G₀W₀'s levels is off by 9.7%.", "The rates, and the cross sections away from the peak, aren't checked.", "On 23 measured first photoelectron bands of transition metals' compounds (mostly closed shells), G₀W₀ is off by a mean of 0.25 eV (2.6%) and at most 0.7 eV, which passes the limit of 5% that was set beforehand. Their deeper levels aren't checked.", "On 16 measured polarisabilities (of hydrides, halides, three metallocenes and OsO4), ωB97M-V is off by a mean of 0.31 Å³ (3.6%), which passes the limit of 6% that was set beforehand, as do its trends. It had no case like this one, so this counts as unchecked."], "doubts": ["Some of these results are doubtful; see the notes after them."], "vertical_ionisation_energy_eV": {"ωB97M-V": 8.72, "PBE0-D3(BJ)": 8.85, "r²SCAN-D4": 9.18, "B2GP-PLYP-D3(BJ)": 9.12, "CCSD(T)": 8.87}, "Hartree–Fock_orbitals_[binding_eV,kinetic_eV,electrons]": [[7.2, 50.7, 1, "moved to the ionisation energy"], [13.5, 136.9, 2], [14.0, 107.2, 3], [15.1, 132.5, 2], [15.2, 82.5, 1], [15.5, 97.5, 2], [17.4, 119.6, 2], [17.8, 53.3, 3], [17.9, 62.2, 3], [18.5, 54.1, 3], [18.8, 125.9, 2], [18.9, 56.1, 3], [19.5, 81.7, 1], [20.0, 47.8, 1], [20.1, 151.6, 1], [21.0, 152.0, 2], [22.9, 68.9, 3], [22.9, 86.3, 2], [23.4, 62.4, 1], [39.1, 105.3, 2], [42.2, 78.4, 6], [77.5, 113.5, 3], [87.3, 116.5, 3], [121.5, 60.0, 1], [129.7, 61.0, 1], [310.2, 436.1, 6], [563.1, 794.4, 6], [712.0, 1013.4, 2]], "BEB_cross_section_Å²": {"10 eV": 0.087, "12 eV": 0.225, "15 eV": 0.474, "20 eV": 1.56, "30 eV": 4.74, "50 eV": 8.3, "70 eV": 9.82, "100 eV": 10.5, "200 eV": 9.72, "500 eV": 6.51, "1000 eV": 4.18}, "its_peak": {"eV": 113, "Å²": 10.6}, "BEB_rate_coefficient_for_Maxwellian_electrons_m³_per_s": {"kT = 2 eV": {"value": 1.2e-16, "with_the_methods'_highest_and_lowest_ionisation_energies": [9.4e-17, 1.2e-16]}, "kT = 3 eV": {"value": 9.2e-16, "with_the_methods'_highest_and_lowest_ionisation_energies": [8e-16, 9.2e-16]}, "kT = 5 eV": {"value": 6.8e-15, "with_the_methods'_highest_and_lowest_ionisation_energies": [6.4e-15, 6.8e-15]}, "kT = 10 eV": {"value": 4.6e-14, "with_the_methods'_highest_and_lowest_ionisation_energies": [4.5e-14, 4.6e-14]}}, "on_G₀W₀'s_levels": {"G₀W₀_levels_[binding_eV,kinetic_eV,electrons,make-up]": [[8.6, 136.1, 1, "54% Co 3d"], [9.2, 166.8, 2, "75% Co 3d"], [9.9, 155.4, 3, "44% Co 3d, 34% F 2p"], [10.8, 170.5, 2, "69% Co 3d"], [12.0, 90.1, 2, "84% F 2p"], [12.7, 125.9, 2, "48% F 2p, 41% Co 3d"], [13.1, 103.5, 1, "75% F 2p, 21% Co 3d"], [13.5, 125.4, 1, "58% F 2p, 37% Co 3d"], [15.5, 57.4, 2, "40% C 2s, 28% C 2p"], [15.9, 92.8, 2, "32% Co 3d, 22% O 2p"], [17.1, 55.7, 12, "65% O 2p, 29% C 2p"], [17.4, 50.4, 2, "38% O 2p, 29% C 2p"], [20.0, 72.8, 4, "57% O 2p, 20% O 2s"], [20.3, 62.0, 2, "40% O 2p, 26% C 2s"], [33.0, 106.9, 2, "95% F 2s"], [36.2, 79.6, 6, "57% O 2s"], [68.0, 113.8, 3, "99% Co 3p", "DFT's"], [71.2, 115.2, 3, "99% Co 3p", "DFT's"], [106.2, 60.0, 1, "97% Co 3s", "DFT's"], [109.2, 60.5, 1, "97% Co 3s", "DFT's"], [283.8, 435.4, 6, "99% C 1s", "DFT's"], [526.4, 793.7, 6, "100% O 1s", "DFT's"], [670.9, 1012.9, 2, "100% F 1s", "DFT's"]], "BEB_cross_section_Å²": {"10 eV": 0.0818, "12 eV": 0.404, "15 eV": 1.15, "20 eV": 3.08, "30 eV": 7.14, "50 eV": 11.3, "70 eV": 13.0, "100 eV": 13.7, "200 eV": 12.4, "500 eV": 8.19, "1000 eV": 5.24}, "its_peak": {"eV": 106, "Å²": 13.7}, "BEB_rate_coefficient_for_Maxwellian_electrons_m³_per_s": {"kT = 2 eV": 2.2e-16, "kT = 3 eV": 1.8e-15, "kT = 5 eV": 1.2e-14, "kT = 10 eV": 7.1e-14}, "agreement": "Its first level, at 8.62 eV, is 1% below ωB97M-V's vertical ionisation energy. Its peak is 29% above that on Hartree–Fock's levels, and its rate at kT = 3 eV is 92% above theirs."}, "in_ωB97M-V": {"dipole_moment_D": 3.98, "mean_polarisability_Å³": 10.5}, "atoms_in_ωB97X-D3(BJ)_Å": "Co 0.000 0.000 0.000; F 0.318 -1.698 -0.522; C -1.806 0.507 0.394; O -2.882 0.763 0.617; C 0.458 1.430 -1.190; O 0.743 2.243 -1.920; C 0.843 0.660 1.588; O 1.356 1.012 2.530", "notes_on_the_results": {"doubts": ["The methods disagree on the spin of CoF(CO)3: the singlet is lower in B2GP-PLYP-D3(BJ), by up to 0.28 eV. The relaxed CoF(CO)3 is taken as the triplet in every method.", "In the reference determinant of B2GP-PLYP-D3(BJ), CoF(CO)3 is a mixture of spins (⟨S²⟩ is 2.27, against 2.00 for a pure triplet), which makes B2GP-PLYP-D3(BJ) less sure."]}, "run_times": ["ωB97X-D3(BJ) relaxations of a neutral species, with its vibrations, and its single points in four functionals and with spin–orbit coupling, and its ions at that structure, its Hartree–Fock orbitals and its dipole in small fields, in PySCF (8 atoms): 1,713 s on 8 vCPUs (AMD EPYC).", "ωB97X-D3(BJ) single points of a neutral and its cation, with the neutral's Hartree–Fock orbitals and G0W0 levels, in PySCF (8 atoms): 277 s on 4 vCPUs (AMD EPYC)."]}